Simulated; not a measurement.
{"formula": "ScPd5", "space_group": "P-62m", "property": "electric field gradients and quadrupole couplings", "method": {"name": "r²SCAN", "program": "our DFT code", "known_error": "In our tests on 74 crystals, 83 quadrupole couplings of various elements lay typically 10% from the measured ones, and within 25% four times in five, though small ones can be far off."}, "notes": ["The gradients are for atoms at rest. Vzz is the tensor's principal value of largest size. A coupling is the size of eQVzz/h, for the isotope's tabulated quadrupole moment Q (Stone, IAEA, INDC(NDS)-0833, 2021). A site's number counts its element's sites in the structure's order."], "caution": "Some of these results are doubtful; see the notes after them.", "structure": {"cell": {"a": 4.871, "c": 4.525}, "sites": [["Sc", "1a", 0, 0, 0], ["Pd", "2c", "1/3", "2/3", 0], ["Pd", "3g", 0.3407, 0, 0.5]], "relaxed_in": "r²SCAN", "starting_structure": "a calculated one from the Open Quantum Materials Database"}, "values": {"sites": {"Sc": {"Vzz_1e21_V_per_m2": 0.02}, "Pd1": {"Vzz_1e21_V_per_m2": -5.48, "asymmetry": 0.0, "isotope": "105Pd", "quadrupole_coupling_size_MHz": 87.5, "highest_NQR_line_MHz": 26.2}, "Pd2": {"Vzz_1e21_V_per_m2": -2.4, "asymmetry": 0.96, "isotope": "105Pd", "quadrupole_coupling_size_MHz": 38.3, "highest_NQR_line_MHz": 10.2}}}, "ground_state": {"method": "r²SCAN", "program": "our DFT code", "energy_above_hull_meV_per_atom": 19, "magnetic_order": "none"}, "notes_on_the_results": {"notes": ["At Sc, a coarser mesh of k-points changes the gradient by 42%.", "The gradient at Pd1 and Pd2 is what is left of large parts that cancel. In our repeats of gradients over 0.3 × 10²¹ V/m² that passed our other checks, our DFT code's and VASP's sizes differed by over a quarter at 3 of 36 sites of Pd and 12 of 55 of Pt.", "At Pd1 and Pd2, a coarser mesh of k-points may change the gradient by up to a quarter, or by 0.04 × 10²¹ V/m² where it is small.", "At Sc the asymmetry comes out as 0.00, with Vzz along c, and 45Sc's coupling and highest NQR line as 0.093 and 0.02 MHz. Only Vzz is given as a value, and it shows only that the gradient is near zero, since in a metal so small a one may be mostly the k-mesh's noise.", "Where the asymmetry is near 1, Vzz's sign and axis say little.", "The remaining notes are on the crystal's structure and ground state.", "The crystal lies 19 meV per atom above another structure of this formula, one from OQMD in space group Cmmm."]}, "run_times": {"this_property": ["Our DFT code, r²SCAN single point with electric field gradients, 2 runs (6 atoms): 31 s (2,366 k-points) and 60 s (5,202 k-points) on 4 vCPUs (AMD EPYC)."]}}